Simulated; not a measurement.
{"material": "amorphous SiO₂/largely crystalline HfO₂ with an oxide layer of 75% Ti and 25% C", "family": "dipole layers between amorphous silica and largely crystalline hafnia", "design": {"dopant": "Ti", "codopant": "C", "share": 25}, "added_cations_1e14_per_cm2": {"C": 1.81, "Ti": 5.44}, "method": "Learned potentials made this structure. NEP89 quenched the two films, and PET-MAD relaxed them, and then, with every mass set to 25 u, melted the middle of the stack at 5000 K, held it at 3200 K for 4.5 ps, cooled it to 1400 K in 9 ps and then to 100 K, and relaxed it. r²SCAN at 500 eV (PAW, Γ point, dipole correction) then relaxed it for up to 12 steps, towards 0.12 eV/Å. Atoms tagged 0 stayed where the potentials put them, and those tagged 2 moved as one body. The undoped stacks' and crystalline oxides' values were calculated beforehand in the DFT code, with the same PAW files. A threshold shift is the vacuum step of a blank, which is the same stack with a layer of HfO₂, less this stack's. In trials with C alone, no chain of bonds joined the silica to the hafnia in 12 of 16 cells. The shift of such a cell is that of two separate faces with the oxide between them, and not of a bonded gate stack. About half of the carbon was free CO₂.", "check_against_measurements": "This method missed its check: for six elements, differences between mean shifts were 0.32 V off, where 0.25 was allowed and predicting no change gives 0.44. That supports a large change's direction, and not its size. The other quantities are unchecked. No measured shift was compared for C. Measured with Ti alone, in other stacks: about +0.25 V for 1 nm of its oxide (Maeng et al., Applied Physics Letters 96, 082905, 2010).", "limits": "There is no silicon channel, gate metal or fixed charge, and the layer was put at the interface by hand. The potentials have no explicit long-range electrostatics. PET-MAD's energies favour large dipoles more than r²SCAN's do, so it probably exaggerates differences between layers. The slab's free faces can set its gap. The melt's height is fixed by an assumed volume for each oxide, which the added thickness mostly repeats.", "note": "This is one small glass. Its step scatters from glass to glass by 0.6 to 1.2 V, depending on the layer, so only the mean of many is a prediction. A state's shares are as the DFT code divides it among the atoms, and another division would give other shares.", "zero_of_the_shifts": "The blank only adds HfO₂ to HfO₂, which should shift nothing, yet its vacuum step lies 0.26 ± 0.05 V from that of the stack with no layer, for an unknown cause. So the zero of these shifts is unsure by about that much, and those from the blank were mostly more negative than the measured ones. This layer's mean shift is negative from the blank and positive from the stack with no layer, so the calculation doesn't show which way it moves a threshold.", "threshold_shift_of_all_cells_V": {"mean": -0.143, "standard_error": 0.059, "cells": 124, "mean_from_the_stack_with_no_layer": 0.131}, "r2SCAN": {"vacuum_step_hafnia_less_silica_eV": -1.431, "slab_gap_eV": 3.314, "highest_filled_state_shares": {"O": 0.93, "Si": 0.0, "Hf": 0.05, "Ti": 0.02, "C": 0.0}, "lowest_empty_state_shares": {"O": 0.2, "Si": 0.0, "Hf": 0.04, "Ti": 0.75, "C": 0.0}, "threshold_shift_V": 0.481, "largest_force_left_eV_per_angstrom": 0.106, "dopants": {"C": {"effective_coordination_number": 2.29, "oxygen_bond_angstrom": 1.214, "share_of_its_oxygens_on_Si": 0.0, "share_of_its_oxygens_on_Hf": 0.4}, "Ti": {"effective_coordination_number": 4.56, "oxygen_bond_angstrom": 1.887, "share_of_its_oxygens_on_Si": 0.12, "share_of_its_oxygens_on_Hf": 0.8}}, "Si_O_Si_bridges": 46, "oxygens_on_one_Si": 4, "O_O_bonds": 0}, "structure_from_the_learned_potentials": {"cell_angstrom": [10.5, 10.5, 29.0], "elements": "O O O O Si O O Si O O O Si O O Si O O Si O O O O O O O O O O Si O Si O Si O O Si O Si O O O O Si O Si O O Si O O Si Si Si O O Si O O O O O Si Si O Si Si O Si Si Si O O O O O O O O O O Hf Hf Hf Hf Hf O Hf O O Hf Hf O O O O O O O O Hf O O O Hf Hf O Hf O O Hf Hf O Hf O O Hf O O O O O O Hf O O Hf Hf Hf O O Hf Hf Hf O Hf O O O O O O O O O Ti O O O C O O O O Ti Ti O Ti O O O O O C O O O Ti Ti", "tags": "010000101011000010001100101101100111011101101010101010001111111000110110212121212221211122121222221122121221111222212111122112112111222211111221111111111111111111111111", "positions_angstrom": [[1.927, 1.31, 7.491], [2.232, 5.628, 16.632], [3.949, 4.829, 5.72], [0.362, 1.265, 5.37], [1.901, 1.433, 5.858], [4.692, 8.739, 5.236], [6.151, 6.838, 11.524], [2.369, 4.428, 5.85], [0.937, 1.544, 12.16], [0.579, 6.617, 7.294], [1.204, 6.199, 11.444], [5.311, 6.474, 10.122], [9.398, 4.539, 7.071], [5.057, 4.369, 7.92], [8.849, 8.543, 5.915], [2.846, 0.21, 5.344], [0.642, 9.437, 11.847], [0.757, 1.27, 8.607], [10.086, 7.746, 5.194], [2.122, 8.178, 5.715], [9.054, 0.511, 12.062], [8.988, 6.13, 11.631], [7.41, 8.107, 5.282], [7.438, 3.297, 8.296], [5.596, 2.541, 9.846], [5.612, 6.641, 6.529], [5.142, 7.839, 9.267], [2.449, 8.242, 10.497], [5.364, 5.053, 6.49], [10.436, 3.947, 11.629], [3.792, 2.9, 12.399], [6.166, 9.104, 7.354], [8.04, 3.655, 6.819], [2.54, 3.411, 11.474], [10.406, 5.23, 9.379], [8.93, 8.427, 9.059], [9.86, 1.13, 7.803], [0.084, 0.257, 12.583], [4.302, 1.49, 11.716], [0.779, 2.487, 9.655], [2.357, 2.89, 5.296], [8.442, 9.875, 9.662], [7.77, 7.168, 11.3], [6.804, 4.389, 6.008], [1.05, 2.841, 11.23], [1.598, 4.3, 7.305], [5.682, 9.356, 16.324], [5.981, 8.136, 6.046], [6.646, 0.466, 11.289], [1.528, 5.65, 5.095], [5.358, 1.107, 10.556], [9.491, 1.085, 6.216], [6.093, 3.805, 9.016], [8.904, 10.156, 5.764], [3.611, 9.394, 7.542], [0.962, 7.053, 5.776], [4.891, 4.137, 12.421], [10.419, 8.16, 9.648], [7.911, 7.344, 9.686], [1.139, 10.431, 9.459], [6.278, 5.196, 9.806], [8.007, 10.125, 11.223], [2.695, 6.809, 11.272], [8.875, 8.168, 7.49], [4.966, 9.235, 8.433], [0.256, 5.11, 7.809], [3.774, 5.993, 10.334], [10.345, 5.437, 10.997], [3.306, 9.262, 5.942], [1.071, 9.082, 10.334], [4.95, 0.009, 9.43], [8.444, 2.309, 5.996], [2.478, 6.647, 23.843], [2.493, 0.283, 20.335], [2.474, 1.398, 23.846], [0.051, 0.024, 14.152], [5.976, 9.087, 23.902], [7.833, 8.725, 18.461], [4.223, 1.437, 21.892], [9.574, 8.08, 20.06], [9.476, 5.276, 22.372], [4.226, 2.69, 23.476], [0.727, 7.939, 23.473], [6.244, 4.624, 18.246], [7.725, 7.94, 23.473], [0.977, 0.193, 18.491], [0.76, 6.93, 19.805], [9.361, 0.303, 20.008], [7.725, 1.44, 21.891], [0.726, 2.689, 23.474], [0.757, 1.715, 19.735], [2.476, 9.088, 23.905], [4.078, 0.076, 18.456], [0.728, 4.161, 22.085], [0.722, 1.438, 21.89], [2.476, 3.839, 23.903], [9.475, 6.644, 23.844], [7.723, 6.689, 21.889], [0.495, 5.576, 18.364], [3.901, 6.489, 16.514], [5.974, 6.646, 23.843], [9.476, 3.835, 23.897], [4.546, 7.992, 15.091], [2.478, 0.026, 22.377], [8.954, 10.275, 15.241], [5.976, 1.397, 23.846], [5.976, 5.276, 22.372], [9.394, 2.803, 20.111], [7.86, 3.147, 18.055], [7.758, 7.13, 19.8], [4.194, 1.583, 19.807], [7.726, 9.413, 22.086], [5.976, 0.026, 22.376], [9.476, 9.084, 23.897], [5.976, 3.838, 23.9], [7.634, 1.721, 19.681], [4.224, 6.687, 21.886], [9.892, 5.782, 15.378], [5.838, 8.082, 19.873], [5.771, 2.866, 19.462], [5.999, 5.594, 20.169], [4.226, 4.16, 22.086], [4.226, 7.938, 23.474], [2.54, 8.151, 20.163], [3.177, 3.064, 16.919], [7.726, 2.69, 23.474], [5.922, 9.545, 18.463], [2.197, 4.347, 18.192], [4.226, 9.411, 22.087], [2.45, 5.549, 20.131], [9.472, 4.301, 18.75], [4.187, 6.817, 19.776], [9.478, 0.026, 22.374], [0.73, 9.412, 22.087], [2.476, 5.275, 22.373], [7.725, 4.162, 22.084], [6.038, 0.319, 20.233], [7.01, 0.757, 17.944], [0.543, 3.072, 18.191], [9.507, 10.138, 17.034], [3.506, 9.873, 15.788], [9.476, 1.394, 23.846], [0.725, 6.687, 21.889], [7.952, 5.717, 18.349], [2.448, 9.468, 18.838], [3.485, 6.81, 12.688], [7.987, 1.486, 15.267], [2.595, 2.783, 19.677], [4.482, 9.194, 15.745], [3.406, 2.655, 13.938], [5.936, 3.733, 16.448], [4.278, 5.133, 14.915], [7.962, 8.652, 11.95], [4.25, 3.068, 15.54], [6.558, 7.556, 15.415], [5.274, 1.526, 15.722], [4.887, 5.742, 13.311], [0.876, 8.35, 18.31], [9.47, 5.568, 20.344], [6.462, 6.446, 14.024], [4.237, 5.316, 18.257], [3.856, 7.998, 18.022], [0.119, 6.636, 15.077], [6.047, 6.497, 16.827], [0.811, 7.508, 14.757], [8.023, 8.546, 15.08], [6.799, 2.002, 16.496], [9.806, 9.472, 18.664]]}, "structure_after_r2SCAN": {"cell_angstrom": [10.5, 10.5, 29.0], "elements": "O O O O Si O O Si O O O Si O O Si O O Si O O O O O O O O O O Si O Si O Si O O Si O Si O O O O Si O Si O O Si O O Si Si Si O O Si O O O O O Si Si O Si Si O Si Si Si O O O O O O O O O O Hf Hf Hf Hf Hf O Hf O O Hf Hf O O O O O O O O Hf O O O Hf Hf O Hf O O Hf Hf O Hf O O Hf O O O O O O Hf O O Hf Hf Hf O O Hf Hf Hf O Hf O O O O O O O O O Ti O O O C O O O O Ti Ti O Ti O O O O O C O O O Ti Ti", "tags": "010000101011000010001100101101100111011101101010101010001111111000110110212121212221211122121222221122121221111222212111122112112111222211111221111111111111111111111111", "positions_angstrom": [[1.927, 1.31, 7.491], [1.744, 5.637, 16.737], [3.949, 4.829, 5.72], [0.362, 1.265, 5.37], [1.901, 1.433, 5.858], [4.692, 8.739, 5.236], [6.192, 6.905, 11.546], [2.369, 4.428, 5.85], [0.855, 1.564, 12.282], [0.579, 6.617, 7.294], [1.176, 6.182, 11.429], [5.32, 6.505, 10.194], [9.398, 4.539, 7.071], [5.057, 4.369, 7.92], [8.849, 8.543, 5.915], [2.846, 0.21, 5.344], [0.579, 9.484, 11.89], [0.757, 1.27, 8.607], [10.086, 7.746, 5.194], [2.122, 8.178, 5.715], [9.019, 0.614, 11.868], [8.985, 6.148, 11.636], [7.41, 8.107, 5.282], [7.438, 3.297, 8.296], [5.581, 2.543, 9.855], [5.612, 6.641, 6.529], [5.13, 7.845, 9.285], [2.401, 8.272, 10.564], [5.364, 5.053, 6.49], [10.376, 3.939, 11.626], [3.7, 2.843, 12.493], [6.166, 9.104, 7.354], [8.04, 3.655, 6.819], [2.475, 3.384, 11.556], [10.393, 5.225, 9.374], [8.902, 8.437, 9.051], [9.86, 1.13, 7.803], [-0.063, 0.284, 12.602], [4.261, 1.493, 11.739], [0.776, 2.458, 9.694], [2.357, 2.89, 5.296], [8.335, 9.879, 9.579], [7.788, 7.201, 11.285], [6.804, 4.389, 6.008], [0.988, 2.814, 11.28], [1.598, 4.3, 7.305], [5.21, 9.359, 16.582], [5.981, 8.136, 6.046], [6.573, 0.437, 11.297], [1.528, 5.65, 5.095], [5.307, 1.113, 10.561], [9.491, 1.085, 6.216], [6.088, 3.81, 9.028], [8.904, 10.156, 5.764], [3.611, 9.394, 7.542], [0.962, 7.053, 5.776], [4.759, 4.106, 12.595], [10.376, 8.203, 9.683], [7.912, 7.324, 9.667], [1.132, 10.435, 9.469], [6.232, 5.187, 9.858], [7.959, 10.154, 11.147], [2.643, 6.839, 11.323], [8.875, 8.168, 7.49], [4.966, 9.235, 8.433], [0.256, 5.11, 7.809], [3.784, 6.043, 10.454], [10.318, 5.427, 10.991], [3.306, 9.262, 5.942], [1.026, 9.117, 10.382], [4.913, 0.02, 9.42], [8.444, 2.309, 5.996], [2.015, 6.797, 24.038], [2.024, 0.42, 20.526], [2.011, 1.547, 24.041], [-0.333, -0.003, 14.149], [5.513, 9.237, 24.097], [7.397, 8.806, 18.647], [3.76, 1.587, 22.087], [9.124, 8.203, 20.241], [9.014, 5.426, 22.567], [3.764, 2.84, 23.671], [0.265, 8.089, 23.668], [5.791, 4.714, 18.386], [7.262, 8.09, 23.668], [0.495, 0.279, 18.705], [0.31, 7.027, 20.003], [8.888, 0.441, 20.18], [7.263, 1.59, 22.086], [0.264, 2.839, 23.669], [0.297, 1.819, 19.928], [2.014, 9.237, 24.1], [3.644, 0.115, 18.685], [0.265, 4.311, 22.28], [0.26, 1.588, 22.085], [2.014, 3.988, 24.098], [9.012, 6.794, 24.039], [7.261, 6.839, 22.084], [0.077, 5.661, 18.565], [3.416, 6.502, 16.676], [5.512, 6.796, 24.038], [9.014, 3.985, 24.092], [4.08, 8.04, 15.29], [2.016, 0.176, 22.572], [8.617, 10.262, 15.331], [5.513, 1.547, 24.041], [5.513, 5.426, 22.568], [8.952, 2.951, 20.325], [7.428, 3.254, 18.246], [7.292, 7.233, 19.987], [3.738, 1.672, 19.997], [7.263, 9.562, 22.281], [5.514, 0.176, 22.571], [9.014, 9.234, 24.092], [5.514, 3.988, 24.095], [7.2, 1.862, 19.899], [3.761, 6.837, 22.082], [9.103, 5.702, 15.979], [5.36, 8.196, 20.012], [5.302, 2.961, 19.607], [5.53, 5.71, 20.332], [3.763, 4.31, 22.281], [3.763, 8.088, 23.669], [2.088, 8.283, 20.394], [2.747, 3.097, 17.038], [7.264, 2.84, 23.669], [5.537, 9.696, 18.668], [1.742, 4.386, 18.32], [3.764, 9.56, 22.282], [2.003, 5.67, 20.332], [9.027, 4.42, 18.941], [3.722, 6.892, 19.943], [9.015, 0.175, 22.569], [0.267, 9.562, 22.282], [2.014, 5.425, 22.568], [7.263, 4.312, 22.28], [5.598, 0.459, 20.431], [6.684, 0.845, 18.163], [0.074, 3.143, 18.368], [9.164, 10.025, 17.113], [3.066, 9.935, 15.996], [9.014, 1.543, 24.041], [0.262, 6.836, 22.084], [7.492, 5.816, 18.553], [1.983, 9.54, 19.05], [3.315, 6.837, 12.8], [7.657, 1.472, 15.477], [2.151, 2.883, 19.827], [4.023, 9.23, 15.968], [3.281, 2.546, 14.023], [5.549, 3.769, 16.587], [3.837, 5.099, 15.088], [8.016, 8.697, 11.908], [3.897, 3.043, 15.716], [6.084, 7.611, 15.603], [4.926, 1.509, 16.02], [4.546, 5.669, 13.523], [0.431, 8.436, 18.519], [9.02, 5.705, 20.529], [6.034, 6.483, 14.22], [3.76, 5.345, 18.412], [3.26, 7.963, 18.19], [-0.739, 6.603, 15.644], [5.579, 6.519, 17.005], [-0.125, 7.52, 15.289], [7.514, 8.632, 15.209], [6.472, 2.057, 16.694], [9.352, 9.563, 18.84]]}, "run_times": ["melt and quench of 2 cells with the learned potential PET-MAD, 64 runs (168 atoms): 2,254 to 6,858 s each on 4 vCPUs (AMD EPYC, Intel Xeon).", "r²SCAN relaxation, 124 runs (168 atoms): 97 to 1,110 s each on 16 vCPUs (AMD EPYC, Intel Xeon).", "HSE06 single point, 4 runs (168 atoms): 434 to 783 s each on 16 vCPUs (AMD EPYC, Intel Xeon)."]}